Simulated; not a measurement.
{"material": "amorphous Hf₀.₆B₀.₄O₁.₈ on 4H-SiC", "family": "amorphous insulators on GaN and silicon carbide", "design": {"channel": "4H-SiC", "host": "Hf", "guest": "B", "share": 0.4, "nitrogen": 0}, "what": "one cell of amorphous Hf₀.₆B₀.₄O₁.₈", "formula": "Hf24B16O72", "method": "Quenched from the melt with the learned potential PET-MAD, which also gave the vibrations, and relaxed with its cell in r²SCAN (our DFT code). The gap with vibrations is from one snapshot, so its difference from the gap at rest is noisy. A gap is at Γ. It passes over one filled level for every 20 anions, and up to as many empty ones that are spread over fewer than ten atoms. The optical permittivity is from r²SCAN in VASP.", "check_against_measurements": {"summary": "Barriers for holes were compared with 18 photoemission values from three groups, mostly of simple oxides on GaN. A change of insulator within one group's values was 0.63 eV off, against 1.03 eV for predicting no change, but among the metal oxides alone it was hardly better than predicting no change. Barriers for electrons failed the same check (1.6 eV off, no better than no change), and oxynitrides, the interface's own dipole and the other properties are unchecked.", "properties": {"barrier for holes": {"bar": "missed, with an error in a change of 0.63 eV, where 0.5 was allowed and predicting no change gives 1.03", "least_change_taken_as_resolved": "0.65 eV"}}, "failed": {"barrier for electrons": "an error in a change of 1.63 eV, against a bar of 0.50 and 1.60 for predicting no change"}}, "known_limit": "Against 12 measured cases on GaN and SiC, ten of this method's conduction edges were within about 0.8 eV, as often high as low. MgO's was about 3 eV too low, and that of an oxide of Al and Ti 1.5 eV too high. So a change in the barrier for electrons between insulators was no better than predicting none.", "caveats": ["By our own rule, a cell is partly crystallised if its cations' strongest Bragg peak is over half a perfect crystal's. Glassy ones have 0.15 to 0.4 of it, and some lie between.", "The hybrid's gaps of these glasses can miss those of real films by about 2 eV either way. Silica's is 9.9 eV against a measured 8.9 (Afanas'ev and Stesmans, 2000), and MgO's barriers on GaN are 2.3 eV for holes and 0.1 for electrons, against a measured 1.2 and 2.8 (Supardan and colleagues, 2019)."], "quench_ps": 13.8, "partly_crystallised": false, "density_g_cm3": 6.417, "optical_permittivity_zz": 3.28, "gap_ev": {"r2scan": 4.562, "hse06": 5.702, "dielectric_dependent_pbe0": 6.998, "dielectric_dependent_pbe0_with_vibrations": 6.698}, "cations": {"B": {"anions_around": 3.062, "median_bond_angstrom": 1.377}, "Hf": {"anions_around": 6.625, "median_bond_angstrom": 2.127}}, "largest_force_left_ev_angstrom": 0.221, "structure_from_learned_potential": {"lattice_angstrom": [[11.508, 0.0, 0.0], [0.0, 11.508, 0.0], [0.0, 0.0, 11.508]], "sites_fractional": [["O", 0.8508, 0.0526, 0.3063], ["O", 0.5717, 0.2817, 0.5197], ["O", 0.904, 0.1853, 0.6422], ["Hf", 0.7777, 0.5979, 0.1501], ["B", 0.461, 0.1585, 0.3163], ["O", 0.0131, 0.0087, 0.6275], ["O", 0.5521, 0.8905, 0.0107], ["Hf", 0.1189, 0.7086, 0.3903], ["B", 0.8671, 0.3122, 0.3623], ["O", 0.2067, 0.3647, 0.1989], ["B", 0.4881, 0.3754, 0.8276], ["O", 0.537, 0.8037, 0.2987], ["O", 0.3218, 0.3199, 0.5039], ["B", 0.5777, 0.3974, 0.4927], ["B", 0.5891, 0.9916, 0.0684], ["B", 0.5946, 0.0433, 0.7401], ["Hf", 0.5484, 0.6166, 0.681], ["O", 0.7867, 0.3576, 0.6583], ["Hf", 0.9681, 0.3323, 0.7322], ["O", 0.4158, 0.7353, 0.7377], ["O", 0.3698, 0.6369, 0.3086], ["O", 0.4261, 0.5969, 0.5602], ["Hf", 0.6476, 0.584, 0.9215], ["Hf", 0.2513, 0.2537, 0.3373], ["O", 0.2833, 0.5099, 0.8932], ["O", 0.6112, 0.5958, 0.2372], ["O", 0.8413, 0.7269, 0.2301], ["B", 0.2713, 0.455, 0.1521], ["O", 0.7814, 0.2445, 0.4098], ["O", 0.037, 0.5993, 0.2977], ["O", 0.9739, 0.4769, 0.8306], ["O", 0.2323, 0.3686, 0.7459], ["O", 0.5408, 0.0968, 0.0479], ["O", 0.0989, 0.7529, 0.5769], ["O", 0.2139, 0.5985, 0.4822], ["Hf", 0.7348, 0.2036, 0.5745], ["Hf", 0.1993, 0.441, 0.5575], ["O", 0.4807, 0.3082, 0.9255], ["O", 0.5206, 0.4921, 0.8279], ["O", 0.7425, 0.8715, 0.4167], ["O", 0.0828, 0.1712, 0.0555], ["B", 0.2119, 0.2554, 0.8077], ["O", 0.0407, 0.4093, 0.6081], ["O", 0.6258, 0.9297, 0.7111], ["O", 0.2555, 0.1088, 0.5584], ["O", 0.7175, 0.5364, 0.7446], ["Hf", 0.5453, 0.7561, 0.1355], ["Hf", 0.5023, 0.856, 0.8393], ["O", 0.2643, 0.9013, 0.6304], ["O", 0.5058, 0.0414, 0.8211], ["Hf", 0.7119, 0.1204, 0.2378], ["O", 0.0029, 0.9367, 0.1996], ["O", 0.467, 0.3288, 0.7218], ["O", 0.2087, 0.7598, 0.9269], ["O", 0.6705, 0.9716, 0.1519], ["B", 0.8817, 0.4717, 0.9016], ["B", 0.1924, 0.1842, 0.0188], ["O", 0.1297, 0.1455, 0.3005], ["B", 0.3214, 0.7298, 0.252], ["O", 0.4834, 0.6552, 0.9925], ["O", 0.692, 0.7058, 0.047], ["Hf", 0.7949, 0.3286, 0.081], ["O", 0.2358, 0.561, 0.6977], ["O", 0.3619, 0.0995, 0.3554], ["O", 0.361, 0.7561, 0.1418], ["O", 0.6661, 0.2932, 0.2015], ["O", 0.2116, 0.5521, 0.1198], ["O", 0.5656, 0.1108, 0.3289], ["O", 0.9855, 0.8247, 0.4329], ["O", 0.3483, 0.9065, 0.9001], ["Hf", 0.1682, 0.0385, 0.7005], ["Hf", 0.5415, 0.4204, 0.2148], ["Hf", 0.0295, 0.4334, 0.2737], ["Hf", 0.3051, 0.6414, 0.0025], ["O", 0.6248, 0.7151, 0.5564], ["O", 0.1564, 0.946, 0.8444], ["B", 0.2343, 0.8708, 0.8928], ["Hf", 0.2914, 0.7181, 0.6118], ["O", 0.6555, 0.4602, 0.0663], ["B", 0.7163, 0.4522, 0.6647], ["O", 0.2883, 0.1245, 0.0583], ["B", 0.914, 0.0679, 0.6164], ["O", 0.3902, 0.4525, 0.1393], ["O", 0.1005, 0.2105, 0.7662], ["O", 0.5448, 0.4545, 0.3953], ["B", 0.9907, 0.7965, 0.5553], ["Hf", 0.7362, 0.853, 0.5787], ["O", 0.8944, 0.4223, 0.3909], ["Hf", 0.4048, 0.2121, 0.6132], ["O", 0.4777, 0.0572, 0.5712], ["O", 0.8272, 0.5631, 0.9575], ["O", 0.8075, 0.0288, 0.5764], ["O", 0.892, 0.4568, 0.149], ["O", 0.1371, 0.3773, 0.4024], ["O", 0.8365, 0.3571, 0.9129], ["O", 0.2261, 0.2639, 0.9304], ["Hf", 0.8762, 0.8764, 0.3026], ["O", 0.3044, 0.165, 0.7702], ["O", 0.6203, 0.7211, 0.8133], ["O", 0.3932, 0.8003, 0.485], ["Hf", 0.5082, 0.6739, 0.4065], ["Hf", 0.3568, 0.9752, 0.4918], ["B", 0.2505, 0.4833, 0.7873], ["O", 0.2338, 0.7946, 0.2998], ["O", 0.433, 0.2685, 0.2746], ["O", 0.6287, 0.4694, 0.5804], ["Hf", 0.4112, 0.1516, 0.9387], ["O", 0.9324, 0.2703, 0.2681], ["O", 0.8289, 0.1622, 0.1005], ["O", 0.6465, 0.1421, 0.7092], ["O", 0.8924, 0.7927, 0.6179], ["Hf", 0.9983, 0.1065, 0.1954]]}, "structure_after_r2scan": {"lattice_angstrom": [[10.9, -0.179, -0.207], [-0.179, 11.165, 0.529], [-0.207, 0.529, 11.957]], "sites_fractional": [["O", 0.832, 0.0462, 0.3056], ["O", 0.5667, 0.3023, 0.5076], ["O", 0.8928, 0.1777, 0.6468], ["Hf", 0.8282, 0.6085, 0.192], ["B", 0.4629, 0.1595, 0.3186], ["O", 0.0048, 0.0008, 0.6262], ["O", 0.6, 0.8902, 0.9823], ["Hf", 0.125, 0.756, 0.3418], ["B", 0.8705, 0.3434, 0.3344], ["O", 0.2191, 0.3413, 0.1967], ["B", 0.4831, 0.3837, 0.8333], ["O", 0.544, 0.7657, 0.2986], ["O", 0.3263, 0.3334, 0.5134], ["B", 0.5685, 0.4243, 0.4758], ["B", 0.612, 0.978, 0.0515], ["B", 0.5957, 0.0586, 0.744], ["Hf", 0.5155, 0.5881, 0.6914], ["O", 0.7881, 0.3654, 0.6331], ["Hf", 0.9843, 0.3232, 0.7128], ["O", 0.3969, 0.7131, 0.754], ["O", 0.3133, 0.6535, 0.3168], ["O", 0.3797, 0.5783, 0.5638], ["Hf", 0.6768, 0.5929, 0.919], ["Hf", 0.2565, 0.266, 0.3623], ["O", 0.2606, 0.5049, 0.8939], ["O", 0.6407, 0.5772, 0.2127], ["O", 0.8014, 0.7609, 0.2515], ["B", 0.279, 0.4373, 0.1418], ["O", 0.8101, 0.2724, 0.4139], ["O", 0.0279, 0.6384, 0.2557], ["O", 0.966, 0.4853, 0.7651], ["O", 0.1728, 0.3528, 0.7886], ["O", 0.5788, 0.0946, 0.0389], ["O", 0.0861, 0.7674, 0.6493], ["O", 0.1611, 0.6436, 0.486], ["Hf", 0.7293, 0.2101, 0.5549], ["Hf", 0.2074, 0.4745, 0.5328], ["O", 0.4773, 0.2869, 0.9076], ["O", 0.5106, 0.5, 0.8604], ["O", 0.7134, 0.8578, 0.4549], ["O", 0.1063, 0.1258, 0.1045], ["B", 0.194, 0.2271, 0.8261], ["O", 0.064, 0.3744, 0.5787], ["O", 0.6383, 0.945, 0.7308], ["O", 0.2578, 0.1196, 0.5688], ["O", 0.6922, 0.5136, 0.7354], ["Hf", 0.5904, 0.7518, 0.1395], ["Hf", 0.5066, 0.8417, 0.8398], ["O", 0.2879, 0.9065, 0.6576], ["O", 0.4997, 0.0419, 0.8143], ["Hf", 0.6967, 0.1106, 0.2031], ["O", 0.0302, 0.92, 0.2922], ["O", 0.4587, 0.3797, 0.7178], ["O", 0.2251, 0.7495, 0.9432], ["O", 0.6575, 0.9359, 0.1568], ["B", 0.8982, 0.4721, 0.8567], ["B", 0.2135, 0.1381, 0.0536], ["O", 0.1186, 0.1561, 0.3524], ["B", 0.3179, 0.7348, 0.221], ["O", 0.5107, 0.6875, 0.9717], ["O", 0.7412, 0.6881, 0.0509], ["Hf", 0.8191, 0.3446, 0.0635], ["O", 0.2099, 0.5437, 0.6984], ["O", 0.3569, 0.1025, 0.3615], ["O", 0.3958, 0.7185, 0.1356], ["O", 0.6841, 0.2932, 0.1997], ["O", 0.205, 0.5347, 0.1162], ["O", 0.5684, 0.1032, 0.3188], ["O", 0.9798, 0.7877, 0.4701], ["O", 0.3581, 0.9203, 0.923], ["Hf", 0.1628, 0.0276, 0.7085], ["Hf", 0.5591, 0.4178, 0.204], ["Hf", 0.0655, 0.4645, 0.2292], ["Hf", 0.3342, 0.6214, 0.9928], ["O", 0.5648, 0.725, 0.5717], ["O", 0.1533, 0.9368, 0.8569], ["B", 0.2412, 0.8688, 0.9111], ["Hf", 0.2561, 0.7245, 0.6271], ["O", 0.6661, 0.4447, 0.0412], ["B", 0.7105, 0.4553, 0.6453], ["O", 0.3251, 0.0967, 0.0891], ["B", 0.9013, 0.0618, 0.618], ["O", 0.3991, 0.454, 0.113], ["O", 0.085, 0.17, 0.7817], ["O", 0.5218, 0.4838, 0.3811], ["B", 0.979, 0.7713, 0.5893], ["Hf", 0.7092, 0.8361, 0.6169], ["O", 0.8632, 0.4666, 0.3189], ["Hf", 0.4182, 0.2241, 0.6288], ["O", 0.4932, 0.074, 0.5658], ["O", 0.8503, 0.5637, 0.9045], ["O", 0.7894, 0.0251, 0.5733], ["O", 0.9263, 0.4827, 0.1096], ["O", 0.159, 0.4244, 0.3755], ["O", 0.8777, 0.3518, 0.9052], ["O", 0.2264, 0.2024, 0.9446], ["Hf", 0.8522, 0.8709, 0.3611], ["O", 0.3031, 0.1716, 0.7728], ["O", 0.6332, 0.7222, 0.7843], ["O", 0.341, 0.8124, 0.4747], ["Hf", 0.4652, 0.6829, 0.4236], ["Hf", 0.3535, 0.9903, 0.5088], ["B", 0.2139, 0.4718, 0.797], ["O", 0.2359, 0.8224, 0.2182], ["O", 0.4425, 0.2795, 0.2859], ["O", 0.6255, 0.4946, 0.5556], ["Hf", 0.4066, 0.1219, 0.9374], ["O", 0.9524, 0.2984, 0.26], ["O", 0.8467, 0.1673, 0.1096], ["O", 0.6289, 0.1705, 0.7021], ["O", 0.8682, 0.7651, 0.6393], ["Hf", 0.0041, 0.102, 0.237]]}, "run_times": ["r²SCAN and HSE06 on the channel's crystal in our DFT code (8 atoms): 8 s on 16 vCPUs (Intel Xeon).", "melt, quench and vibrations of the glass with PET-MAD, 6 runs (112 atoms): 1,293 to 2,456 s each on 4 vCPUs (AMD EPYC, Intel Xeon).", "r²SCAN relaxation of the glass in our DFT code, 6 runs (112 atoms): 254 to 1,064 s each on 16 vCPUs (AMD EPYC, Intel Xeon).", "levels of the glass in our DFT code, once with HSE06 and twice with dielectric-dependent PBE0, 6 runs (112 atoms): 406 to 943 s each on 16 vCPUs (AMD EPYC, Intel Xeon).", "melt and quench of the insulator on the channel with PET-MAD, 10 runs (278 atoms): 622 to 1,452 s each on 16 vCPUs (AMD EPYC, Intel Xeon).", "r²SCAN relaxation of the stack in our DFT code, 10 runs (374 atoms): 178 to 720 s each on 16 vCPUs (AMD EPYC, Intel Xeon)."]}